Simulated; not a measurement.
{"material": "amorphous SiO₂/largely crystalline HfO₂ with an oxide layer of Ga, at 10.9×10¹⁴ cations/cm²", "family": "thinner and thicker dipole layers between amorphous silica and largely crystalline hafnia", "design": {"dopant": "Ga", "codopant": null, "share": 50, "cations": 12}, "added_cations_1e14_per_cm2": {"Ga": 10.88}, "method": "Learned potentials made this structure. NEP89 quenched the two films, and PET-MAD relaxed them, and then, with every mass set to 25 u, melted the middle of the stack at 5000 K, held it at 3200 K for 4.5 ps, cooled it to 1400 K in 9 ps and then to 100 K, and relaxed it. r²SCAN at 500 eV (PAW, Γ point, dipole correction) then relaxed it for up to 12 steps, towards 0.12 eV/Å. Atoms tagged 0 stayed where the potentials put them, and those tagged 2 moved as one body. The undoped stacks' and crystalline oxides' values were calculated beforehand in the DFT code, with the same PAW files. A threshold shift is the vacuum step of a blank, which is the same stack with a layer of HfO₂, less this stack's. The blank's layer has as many cations as this one. What HSE06 adds to the blank is taken from a blank with eight. No cell was tested for whether bonds still join the silica to the hafnia.", "check_against_measurements": "At this dose the method failed its check. With La, Al and Y, mean shifts from the blank were 0.37 V off, where predicting no shift gives 0.29, though the three came out in the measured order. From the stack with no layer, which wasn't the check's zero, they were 0.20 V off. The measured values were interpolated or scaled from other doses, and the other elements and quantities are unchecked at this one. No measured shift was compared for Ga.", "limits": "There is no silicon channel, gate metal or fixed charge, and the layer was put at the interface by hand. The potentials have no explicit long-range electrostatics. PET-MAD's energies favour large dipoles more than r²SCAN's do, so it probably exaggerates differences between layers. The slab's free faces can set its gap. The melt's height is fixed by an assumed volume for each oxide, which the added thickness mostly repeats.", "note": "This is one small glass. Its step scatters from glass to glass by 0.6 to 1.2 V, depending on the layer, so only the mean of many is a prediction. A state's shares are as the DFT code divides it among the atoms, and another division would give other shares.", "zero_of_the_shifts": "The blank only adds HfO₂ to HfO₂, which should shift nothing, yet its vacuum step lies 0.41 ± 0.05 V from that of the stack with no layer, for an unknown cause. So the zero of these shifts is unsure by about that much, and those from the blank were mostly more negative than the measured ones.", "threshold_shift_of_all_cells_V": {"mean": 0.132, "standard_error": 0.076, "cells": 128, "mean_from_the_stack_with_no_layer": 0.542}, "r2SCAN": {"vacuum_step_hafnia_less_silica_eV": -0.725, "slab_gap_eV": 3.487, "highest_filled_state_shares": {"O": 0.95, "Si": 0.0, "Hf": 0.02, "Ga": 0.03}, "lowest_empty_state_shares": {"O": 0.56, "Si": 0.03, "Hf": 0.13, "Ga": 0.28}, "threshold_shift_V": -0.56, "largest_force_left_eV_per_angstrom": 0.086, "dopants": {"Ga": {"effective_coordination_number": 4.05, "oxygen_bond_angstrom": 1.863, "share_of_its_oxygens_on_Si": 0.22, "share_of_its_oxygens_on_Hf": 0.66}}, "Si_O_Si_bridges": 42, "oxygens_on_one_Si": 11, "O_O_bonds": 0}, "structure_from_the_learned_potentials": {"cell_angstrom": [10.5, 10.5, 30.0], "elements": "O O Si Si Si Si O Si O O O Si O O O O O O O O Si Si Si Si O O O O O O O Si O O O O O O Si O Si O O O Si Si Si Si O O Si Si Si O O O Si O O O O O O Si Si Si O O O O O O Hf O O O Hf O Hf O O Hf Hf O Hf O O O O Hf O Hf Hf O O O O O O O O O O O O O O O O Hf O O Hf Hf O Hf O O O O Hf Hf Hf O Hf Hf Hf Hf O O O O O O Hf O O O O Hf Hf O O Hf O O Ga O Ga O O Ga O Ga O O Ga Ga O O O Ga O Ga Ga Ga Ga O O O O Ga O O", "tags": "010000111110011101010010010000100010011011011011111011111011000100110000112111222221222122211122112221212111111212222112121212211211222112112121111111111111111111111111111111", "positions_angstrom": [[1.488, 1.186, 7.166], [3.633, 1.312, 10.295], [5.208, 3.607, 6.51], [2.001, 6.512, 8.731], [0.108, 1.765, 7.86], [2.524, 10.424, 6.94], [0.567, 4.942, 11.593], [9.87, 1.41, 10.867], [6.956, 6.062, 15.479], [8.662, 1.431, 15.425], [8.488, 0.587, 10.555], [10.142, 4.735, 8.16], [2.964, 9.984, 8.459], [9.906, 8.903, 10.497], [4.546, 9.293, 10.174], [3.006, 9.93, 17.994], [0.076, 7.246, 5.366], [5.992, 10.482, 17.254], [6.92, 10.474, 6.378], [3.253, 0.763, 12.923], [5.449, 0.636, 6.712], [6.545, 5.991, 6.651], [4.471, 5.813, 11.73], [3.738, 6.014, 6.375], [5.057, 3.62, 8.126], [6.515, 3.824, 10.334], [7.717, 6.801, 5.896], [5.443, 2.107, 6.033], [2.614, 6.814, 5.542], [1.752, 9.341, 6.008], [2.538, 7.161, 10.099], [5.653, 4.68, 9.189], [9.348, 0.839, 7.351], [1.266, 7.563, 7.734], [7.237, 8.712, 10.98], [9.539, 5.99, 7.34], [3.376, 6.123, 7.96], [9.116, 10.443, 17.267], [9.586, 4.432, 11.14], [9.103, 8.836, 6.481], [9.906, 0.41, 15.899], [0.188, 1.659, 9.469], [10.342, 3.314, 7.38], [9.544, 2.838, 11.53], [6.141, 3.606, 11.933], [9.23, 7.217, 6.295], [3.447, 1.894, 11.827], [6.202, 8.566, 12.215], [4.577, 5.422, 10.164], [9.291, 4.521, 9.534], [1.785, 4.412, 12.511], [4.172, 0.146, 9.337], [3.366, 8.364, 10.784], [7.156, 2.919, 12.945], [8.559, 5.372, 11.963], [2.166, 9.31, 11.253], [0.554, 9.338, 11.642], [7.96, 9.428, 8.575], [2.203, 2.947, 11.944], [0.25, 0.438, 11.838], [6.523, 4.466, 6.084], [3.907, 4.44, 5.947], [3.986, 0.092, 6.192], [8.401, 9.508, 10.145], [1.427, 7.761, 6.118], [8.323, 10.082, 7.149], [5.749, 5.151, 12.476], [4.586, 7.537, 11.777], [5.176, 6.732, 6.184], [1.083, 5.178, 8.771], [6.45, 5.825, 8.302], [5.37, 0.556, 8.332], [7.501, 1.611, 20.529], [9.26, 0.313, 20.986], [7.484, 4.234, 22.812], [0.525, 0.107, 19.202], [7.473, 1.234, 17.284], [9.21, 4.719, 17.122], [7.484, 8.015, 24.19], [0.489, 6.768, 22.609], [3.984, 4.24, 22.821], [5.734, 5.351, 23.095], [3.982, 8.018, 24.196], [2.166, 8.13, 20.674], [5.734, 0.107, 23.103], [0.484, 4.239, 22.821], [9.234, 1.469, 24.583], [2.936, 7.079, 18.472], [2.233, 1.474, 24.59], [3.984, 2.77, 24.214], [5.734, 1.471, 24.581], [0.464, 6.903, 20.475], [7.46, 6.971, 20.326], [9.26, 2.833, 20.765], [2.234, 9.166, 24.627], [2.234, 3.919, 24.634], [5.055, 7.935, 16.957], [1.346, 5.485, 16.517], [9.23, 3.914, 24.632], [0.487, 9.493, 22.811], [3.976, 1.521, 22.628], [5.652, 0.437, 20.997], [2.232, 6.724, 24.574], [1.746, 8.196, 16.003], [7.482, 1.516, 22.626], [6.875, 3.107, 16.19], [4.067, 4.924, 19.173], [5.812, 5.73, 20.979], [9.056, 5.566, 20.709], [8.189, 6.144, 13.751], [3.669, 0.226, 15.628], [3.972, 6.769, 22.61], [2.635, 1.373, 16.93], [0.486, 8.016, 24.195], [5.736, 9.162, 24.622], [2.234, 0.112, 23.108], [7.484, 9.489, 22.804], [2.216, 5.573, 20.944], [7.772, 8.098, 18.617], [3.982, 9.494, 22.811], [9.263, 9.517, 19.241], [0.484, 2.769, 24.215], [4.029, 1.593, 20.565], [9.235, 6.719, 24.563], [0.482, 1.654, 20.535], [9.234, 5.35, 23.095], [2.234, 5.356, 23.099], [3.832, 6.848, 20.218], [2.222, 2.896, 20.927], [5.737, 3.916, 24.633], [7.138, 5.255, 18.686], [2.394, 0.325, 20.908], [5.732, 6.722, 24.561], [0.486, 1.521, 22.628], [7.484, 2.767, 24.211], [7.87, 2.653, 18.679], [5.758, 2.829, 20.384], [9.233, 9.16, 24.62], [5.528, 8.004, 19.823], [9.361, 4.143, 19.162], [9.235, 0.106, 23.104], [4.25, 5.547, 15.104], [7.482, 6.763, 22.607], [2.214, 4.084, 19.366], [4.188, 8.42, 14.596], [9.96, 9.727, 14.862], [0.457, 8.258, 14.647], [9.213, 8.082, 20.726], [7.371, 4.819, 16.812], [3.289, 2.152, 18.752], [4.765, 2.795, 12.043], [2.751, 4.72, 15.462], [6.832, 7.575, 13.3], [1.421, 7.08, 17.488], [0.782, 1.131, 16.265], [0.492, 8.289, 12.837], [3.531, 8.958, 16.404], [7.861, 2.879, 14.592], [3.044, 5.446, 12.326], [0.568, 5.395, 19.1], [1.42, 4.478, 14.105], [6.093, 8.875, 18.203], [0.516, 2.91, 18.884], [5.753, 4.447, 19.628], [10.306, 5.053, 15.599], [2.038, 9.541, 19.494], [5.25, 6.993, 15.351], [2.921, 3.146, 16.288], [9.823, 6.748, 14.789], [0.304, 8.029, 18.664], [7.566, 0.18, 19.164], [4.262, 10.171, 13.941], [5.684, 9.948, 12.778], [8.973, 4.338, 14.494]]}, "structure_after_r2SCAN": {"cell_angstrom": [10.5, 10.5, 30.0], "elements": "O O Si Si Si Si O Si O O O Si O O O O O O O O Si Si Si Si O O O O O O O Si O O O O O O Si O Si O O O Si Si Si Si O O Si Si Si O O O Si O O O O O O Si Si Si O O O O O O Hf O O O Hf O Hf O O Hf Hf O Hf O O O O Hf O Hf Hf O O O O O O O O O O O O O O O O Hf O O Hf Hf O Hf O O O O Hf Hf Hf O Hf Hf Hf Hf O O O O O O Hf O O O O Hf Hf O O Hf O O Ga O Ga O O Ga O Ga O O Ga Ga O O O Ga O Ga Ga Ga Ga O O O O Ga O O", "tags": "010000111110011101010010010000100010011011011011111011111011000100110000112111222221222122211122112221212111111212222112121212211211222112112121111111111111111111111111111111", "positions_angstrom": [[1.488, 1.186, 7.166], [3.609, 1.337, 10.24], [5.208, 3.607, 6.51], [2.001, 6.512, 8.731], [0.108, 1.765, 7.86], [2.524, 10.424, 6.94], [0.482, 5.012, 11.5], [9.845, 1.436, 10.857], [6.752, 6.034, 15.362], [8.445, 1.376, 15.272], [8.461, 0.626, 10.531], [10.142, 4.735, 8.16], [2.964, 9.984, 8.459], [9.879, 8.935, 10.466], [4.531, 9.299, 10.181], [2.787, 9.926, 17.867], [0.076, 7.246, 5.366], [5.75, 10.445, 17.026], [6.92, 10.474, 6.378], [3.176, 0.84, 12.851], [5.449, 0.636, 6.712], [6.545, 5.991, 6.651], [4.423, 5.816, 11.712], [3.738, 6.014, 6.375], [5.057, 3.62, 8.126], [6.507, 3.817, 10.305], [7.717, 6.801, 5.896], [5.443, 2.107, 6.033], [2.614, 6.814, 5.542], [1.752, 9.341, 6.008], [2.518, 7.174, 10.092], [5.653, 4.68, 9.189], [9.348, 0.839, 7.351], [1.266, 7.563, 7.734], [7.199, 8.778, 10.975], [9.539, 5.99, 7.34], [3.376, 6.123, 7.96], [8.868, 10.41, 17.114], [9.509, 4.453, 11.095], [9.103, 8.836, 6.481], [9.676, 0.366, 15.757], [0.181, 1.668, 9.467], [10.342, 3.314, 7.38], [9.508, 2.866, 11.512], [6.059, 3.61, 11.874], [9.23, 7.217, 6.295], [3.351, 1.953, 11.743], [6.132, 8.623, 12.179], [4.575, 5.431, 10.149], [9.241, 4.516, 9.488], [1.688, 4.436, 12.402], [4.172, 0.146, 9.337], [3.335, 8.377, 10.779], [7.042, 2.816, 12.821], [8.447, 5.381, 11.873], [2.139, 9.346, 11.207], [0.528, 9.364, 11.603], [7.96, 9.428, 8.575], [2.083, 2.978, 11.799], [0.212, 0.457, 11.832], [6.523, 4.466, 6.084], [3.907, 4.44, 5.947], [3.986, 0.092, 6.192], [8.377, 9.546, 10.14], [1.427, 7.761, 6.118], [8.323, 10.082, 7.149], [5.721, 5.163, 12.456], [4.533, 7.537, 11.753], [5.176, 6.732, 6.184], [1.083, 5.178, 8.771], [6.45, 5.825, 8.302], [5.37, 0.556, 8.332], [7.21, 1.584, 20.34], [8.967, 0.301, 20.791], [7.193, 4.222, 22.625], [0.261, 0.082, 19.035], [7.216, 1.199, 17.098], [8.978, 4.683, 16.966], [7.194, 8.003, 24.004], [0.198, 6.756, 22.422], [3.693, 4.228, 22.634], [5.444, 5.338, 22.908], [3.691, 8.006, 24.009], [1.884, 8.123, 20.533], [5.444, 0.094, 22.916], [0.193, 4.227, 22.634], [8.943, 1.457, 24.396], [2.687, 7.111, 18.339], [1.942, 1.462, 24.404], [3.693, 2.758, 24.028], [5.443, 1.459, 24.394], [0.184, 6.896, 20.31], [7.188, 6.95, 20.158], [8.983, 2.817, 20.594], [1.943, 9.154, 24.44], [1.943, 3.906, 24.447], [4.823, 7.901, 16.839], [1.164, 5.413, 16.412], [8.94, 3.902, 24.446], [0.196, 9.481, 22.624], [3.686, 1.509, 22.441], [5.366, 0.421, 20.808], [1.942, 6.712, 24.387], [1.547, 8.147, 15.9], [7.192, 1.504, 22.439], [6.66, 3.075, 16.022], [3.779, 4.92, 18.99], [5.522, 5.711, 20.79], [8.776, 5.549, 20.538], [8.011, 6.119, 13.669], [3.418, 0.181, 15.499], [3.681, 6.757, 22.423], [2.396, 1.352, 16.78], [0.195, 8.004, 24.008], [5.445, 9.15, 24.436], [1.943, 0.1, 22.921], [7.193, 9.477, 22.617], [1.938, 5.564, 20.764], [7.516, 8.063, 18.446], [3.691, 9.481, 22.624], [8.988, 9.495, 19.077], [0.193, 2.757, 24.028], [3.747, 1.574, 20.388], [8.944, 6.707, 24.376], [0.208, 1.638, 20.354], [8.943, 5.338, 22.908], [1.943, 5.344, 22.912], [3.57, 6.842, 20.079], [1.943, 2.881, 20.756], [5.446, 3.904, 24.446], [6.876, 5.222, 18.521], [2.115, 0.31, 20.732], [5.441, 6.71, 24.374], [0.195, 1.509, 22.441], [7.193, 2.755, 24.024], [7.611, 2.616, 18.503], [5.471, 2.819, 20.194], [8.942, 9.147, 24.434], [5.265, 8.002, 19.67], [9.09, 4.12, 19.01], [8.945, 0.094, 22.917], [4.069, 5.534, 14.965], [7.191, 6.751, 22.42], [1.932, 4.082, 19.211], [4.003, 8.396, 14.467], [9.75, 9.677, 14.724], [0.278, 8.223, 14.554], [8.936, 8.068, 20.565], [7.138, 4.774, 16.676], [3.014, 2.164, 18.582], [4.622, 2.919, 11.954], [2.582, 4.694, 15.339], [6.74, 7.623, 13.26], [1.17, 7.026, 17.371], [0.542, 1.106, 16.113], [0.493, 8.289, 12.769], [3.302, 8.923, 16.292], [7.706, 2.847, 14.473], [2.977, 5.441, 12.248], [0.288, 5.399, 18.928], [1.273, 4.471, 13.976], [5.852, 8.883, 18.06], [0.248, 2.901, 18.717], [5.46, 4.432, 19.43], [10.122, 5.01, 15.481], [1.767, 9.509, 19.323], [5.056, 6.983, 15.24], [2.754, 3.08, 16.071], [9.652, 6.715, 14.675], [0.041, 8.02, 18.497], [7.257, 0.136, 18.977], [4.098, 10.158, 13.854], [5.571, 9.98, 12.745], [8.806, 4.299, 14.359]]}, "run_times": ["melt and quench of 2 cells with the learned potential PET-MAD, 64 runs (174 atoms): 2,351 to 6,699 s each on 4 vCPUs (AMD EPYC, Intel Xeon).", "r²SCAN relaxation, 128 runs (174 atoms): 99 to 1,350 s each on 16 vCPUs (AMD EPYC, Intel Xeon).", "HSE06 single point, 4 runs (174 atoms): 418 to 975 s each on 16 vCPUs (AMD EPYC, Intel Xeon)."]}